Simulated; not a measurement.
{"formula": "CaNi7O12", "space_group": "Im-3", "property": "orbital make-up of the electronic states", "method": {"name": "r²SCAN+U (U = 2.4 eV on Ni), with Löwdin's projections of the states", "program": "our DFT code", "known_error": "In our tests on eleven compounds of Cr to Ni, VASP's U, which acts on other orbitals than our DFT code's, gave the d states 1 to 9 points more of the valence edge, in one made the lowest empty state another band's, and moved the d states' centre up by up to 0.4 eV and the anion's p down by up to 0.6 in the five where those were compared, while another choice of orbitals often changes a share by 10 to 60% of itself."}, "notes": ["Our DFT code projects the states on free atoms' orbitals, made orthogonal by Löwdin's method, and our own script averages over energy, so counts and shares are approximate.", "A shell's centre is the mean energy of the middle 80% of its filled states, over all its element's atoms, and its marks are the means around their 10% and 90% points. Its count includes its share of the bonds, so a formally empty shell has one too.", "What a shell has below the lowest energy that is counted, as in the 2s bands of N, O and F, is left out, so its count can be short.", "Energies are from the Fermi level, and states are counted down to −12 eV. A shell may have gaps between its marks, so its centre is a mean and needn't be a level. Weight in a distant band can pull a mark far out, and the centre too.", "The U lowers the filled states of the shell that it acts on and raises the empty ones, so these figures depend on its size.", "Densities of states are of both spins, and are converged to about 5%, except beside narrow peaks and in dips. Those at the Fermi level are averaged over about 0.1 eV, so beside a steep edge they take in its tail.", "The rest of the states lies in shells that aren't named, such as most elements' outer s, or in no orbital, as between the atoms. Most metals' empty p shells aren't projected on, so their neighbours' counts and shares take in part of that weight.", "The empty d shell of Ca is projected on for the shares, and not for the counts.", "The d shell of Ca is wide enough to take in part of the neighbours' states, so its weight at the Fermi level can be too high.", "The remaining notes are on the crystal's structure and ground state.", "r²SCAN+U can choose the wrong magnetic order, or give one to a crystal that really has none."], "caution": "The crystal's structure or ground state is in some doubt; see the notes after the results.", "values": {"filled_shells": {"Ni 3d": {"electrons_per_atom": 8.0, "centre_eV": -3.86, "lower_mark_eV": -6.2, "upper_mark_eV": -1.6}, "O 2p": {"electrons_per_atom": 5.0, "centre_eV": -3.39, "lower_mark_eV": -6.4, "upper_mark_eV": -0.7}}, "states_at_the_fermi_level_per_eV_per_atom": 0.15, "mean_states_per_eV_per_atom_in_ranges_from_the_fermi_level": {"−1.5 to 0 eV": 0.74, "−0.3 to 0 eV": 0.22, "0 to 0.3 eV": 0.14, "0 to 1.5 eV": 0.16}, "shares_at_the_fermi_level_percent": {"O 2p": 66, "Ni 3d": 29, "the rest": 4}, "states_at_the_fermi_level_per_eV_per_atom_of_its_element": {"Ca 3d": 0.007, "Ni 3d": 0.13, "O 2p": 0.17}}, "structure": {"cell": {"a": 7.161}, "sites": [["Ca", "2a", 0, 0, 0], ["Ni", "6b", 0, 0.5, 0.5], ["Ni", "8c", 0.25, 0.25, 0.25], ["O", "24g", 0, 0.1789, 0.3116]], "relaxed_in": "r²SCAN+U (U = 2.4 eV on Ni)", "starting_structure": "a calculated one from the Open Quantum Materials Database"}, "ground_state": {"method": "r²SCAN+U", "program": "our DFT code", "energy_above_hull_meV_per_atom": 72, "magnetic_order": "ferromagnetic"}, "notes_on_the_results": {"notes": ["Within 1.5 eV of the Fermi level the density of states, per eV and atom and averaged over about 0.1 eV, is highest (1.26) at −0.95 eV. It stays above half of that from −1.73 to −0.38 eV. Within 1.5 eV of the Fermi level it is lowest (0.12) at +0.90 eV.", "The remaining notes are on the crystal's structure and ground state.", "The Ni ions lie on a symmetry axis and, by a rough count from the net moment, may have their d level partly filled, and no run started from a Jahn–Teller distortion that alternates from ion to ion. So r²SCAN+U could have missed a gap that needs such a distortion, or an order of the orbitals or charges.", "The electrons with a U may settle in several states, and this is the lowest that a search found in this cell.", "The crystal comes out as a metal with its U, which suits insulators: a U favours moments, and an order of charges or orbitals that would open a gap can be missed."]}, "run_times": {"this_property": ["Our DFT code, r²SCAN+U single point with density of states, 2 runs (20 atoms, 7×7×7 k-mesh, 13×13×13 k-mesh for the density of states, spin-polarised): 41 to 48 s each on 16 vCPUs (AMD EPYC).", "Of these, the runs added for the analysis of the shells (methods run: r²SCAN+U) used 11 vCPU-minutes.", "Of these, the runs added for the analysis of the Fermi level (methods run: r²SCAN+U) used 13 vCPU-minutes.", "A calculation may also rest on runs that weren't added for it."]}}